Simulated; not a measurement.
{"formula": "Pt2ScO6", "space_group": "P-31m", "property": "plasma frequency and Fermi velocity", "method": {"name": "r²SCAN", "program": "The DFT code and BoltzTraP2 26.3.1", "known_error": "In our tests on 28 metals, its plasma frequencies missed the measured ones by 13% in the median and were mostly too high, most of all in the magnets Fe and FeSn, at 1.7 and 2.6 times the measured."}, "notes": ["BoltzTraP2 interpolated the bands from 266 irreducible k-points. The sums over the Fermi surface are at 300 K, without spin–orbit coupling. The plasma frequency is Drude's, unscreened. All electrons are taken to have one mean free path λ, which isn't calculated. Correlations that make electrons heavier are left out.", "These are the figures of the magnetic order that is given, and can change much with that order.", "The remaining notes are on the crystal's structure and ground state.", "Without a U, r²SCAN can turn an insulating oxide or halide with moments into a metal.", "r²SCAN can give a metal moments that are too large, or that the real one lacks, and can choose the wrong order."], "caution": "The crystal's structure or ground state is in some doubt; see the notes after the results.", "values": {"plasma_frequency_eV": 1.51, "rms_fermi_velocity_1e5_m_per_s": 1.46, "resistivity_times_mean_free_path_1e-16_ohm_m2": 32.6, "lowest_plasma_frequency_eV": 1.3, "highest_plasma_frequency_eV": 1.85, "resistivity_times_mean_free_path_along_best_axis_1e-16_ohm_m2": 22.0, "resistivity_times_mean_free_path_along_worst_axis_1e-16_ohm_m2": 42.9, "spin_polarisation_of_current_percent": -100}, "structure": {"cell": {"a": 5.151, "c": 4.454}, "sites": [["Pt", "2c", "1/3", "2/3", 0], ["Sc", "1b", 0, 0, 0.5], ["O", "6k", 0.3456, 0, 0.2375]], "relaxed_in": "r²SCAN", "starting_structure": "a calculated one from the Alexandria database"}, "ground_state": {"method": "r²SCAN", "program": "dft", "energy_above_hull_meV_per_atom": 93, "magnetic_order": "ferromagnetic"}, "notes_on_the_results": {"notes": ["The plasma frequency is 1.30 eV in the ab plane and 1.85 along c, with a root mean square of 1.51.", "The resistivity times λ is 42.9 × 10⁻¹⁶ Ω m² in the ab plane and 22.0 along c, with a harmonic mean of 32.6.", "The mean plasma frequency is 0.05 eV for the majority spin and 1.51 eV for the minority spin, which add in squares. In these sums the two spins have 0.00 and 0.46 states per eV and atom. With one relaxation time, the current's spin polarisation is 100%, in favour of the minority spin.", "The remaining notes are on the crystal's structure and ground state.", "The Pt ions lie on a symmetry axis and, by a rough count from the net moment, may have their d level partly filled. Uniform strains that split it led to no clearly lower state, but no run started from a Jahn–Teller distortion that alternates from ion to ion. So r²SCAN could have missed a gap that needs such a distortion, or an order of the orbitals or charges.", "Spin–orbit coupling takes the ground state's density of states at the Fermi level from 0.48 to 0.63 per eV per atom. So large a change may come from a sharp peak, and is then unreliable."]}, "run_times": {"this_property": ["r²SCAN single point with band energies, 3 runs (9 atoms, 1,100 k-points, spin-polarised): from 11 s (bands at 266 k-points) to 16 s (bands at 320 k-points) on 16 vCPUs (AMD EPYC), summing to 39 s.", "BoltzTraP2, band interpolation and Boltzmann transport, 2 runs (9 atoms): 4 s (6 bands, 266 irreducible k-points) and 5 s (7 bands, 107 irreducible k-points) on 4 vCPUs (AMD EPYC).", "Together these used 11 vCPU-minutes."]}}